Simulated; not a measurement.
{"material": "Rh3Te2", "space_group": "Cmcm (63)", "method": "Plane-wave PAW DFT in our DFT code, on a perfect, fully ordered crystal, which may really be disordered, or stable only at another pressure or temperature. The main method, r²SCAN, relaxed it at 0 K within its space group, and searched its primitive cell for a lower electronic or magnetic state. Its Fermi surface is in r²SCAN, PBEsol, LAK (the meta-GGA of Lebeda, Aschebrock and Kümmel), HSE06 and r²SCAN with spin–orbit coupling, all from that structure and any moments, with no further search. Spin–orbit coupling is left out unless it's named. The interpolated bands were cut into sheets at a row of energies, for a thermal mean at 295 K, and Chambers's formula was summed over the electrons' semiclassical orbits on them, without magnetic breakdown. Except in any section on phonons, the scattering isn't calculated. Every state is assumed to have either the same mean free path λ or the same relaxation time, whose size then cancels from the weak-field Hall coefficient. In r²SCAN, PBEsol, LAK, HSE06 and r²SCAN with spin–orbit coupling the sheets are the program's coarser ones, since the run with the usual ones failed. The Hall tensors for assumed scattering in r²SCAN, PBEsol, LAK, HSE06 and r²SCAN with spin–orbit coupling, at 295 K, and any bands' parts of them, come instead from further runs, in which our own code summed the weak-field limit of Chambers's formula over the sheets' triangles, with no orbits. Those sheets were cut at the usual accuracy, though in PBEsol, LAK, HSE06 and r²SCAN with spin–orbit coupling without the program's optional refinement.", "definitions": "The Hall tensor R is that of E = (R B) × J, and is negative for electrons. Its mean is a third of its trace. The Hall density is 1/|eR|, from that mean, and counts the carriers only for a single round pocket. ρλ is the resistivity times an equal path, and its mean is that of the mean conductivity. The Hall mobility is the size of the mean R over the mean resistivity, so in an anisotropic metal it mixes directions. It's left out where the anisotropy is extreme, or puts it above the mobility for every choice of axes. The ballistic conductance is per area of the named plane. x lies along a, y in the plane of a and b, and z at right angles to both.", "tests": "Our tests, as shares of a Hall tensor's largest component (or of 0.5e-10 m³/C, if that is more), for assumed scattering: in the main method, finer meshes and sheets moved about 4,000 metals' tensors at 0 K by a median 0.3%, about one in 100 by over 10%, and the worst by 56%. Our own sum over the triangles stands in for the orbits where the usual sheets failed, where ρλ differs over tenfold between directions, or where the tensors at 0 and 295 K lie very far apart. In PBEsol, VASP with BoltzTraP2 repeated 131 cells of up to 8 atoms within a median 2.5% for equal paths and 5% for equal times, though a tenth were over about 20% off, and the worst 73%. The finer settings moved the mean transverse magnetoresistance at 100 T nm by a median 0.3% of itself and up to 20%, where it's over 0.001%. HSE06's k-mesh is twice as coarse as the others', and neither it nor the phonons' meshes were tested.", "lab_check": "Our Hall coefficients missed their lab check, which was fixed beforehand for equal paths. In 15 nonmagnetic compounds at room temperature, two of them silicides and none an aluminide, the main method's differed from the measured ones by a median 59%, with one sign wrong, and 5 of 14 elements' signs were wrong too. For equal times the compounds' differed by 57%, with no sign wrong. With the phonons' own scattering they differed by 39%, with no sign wrong, in the 14 that gave a value. Most of the measurements are of films or were read off figures, and three doubtful ones were left out. Other studies of three of our worst misses, which we looked for only afterwards, differ from those used by up to tenfold and lie nearer to ours, so these figures may overstate our errors up to twofold.", "series": ["The Rh–Te system: Hall coefficients"], "doubts": ["Some of these results are doubtful; see the notes after them."], "with_the_phonons'_scattering": "Its phonons weren't calculated, so its stability is unchecked too.", "Hall_coefficient_at_295_K_for_assumed_scattering_1e-10_m3_C": {"r²SCAN": {"equal_mean_free_paths": {"field along a": -4.43, "field along b": 0.798, "field along c": 1.49, "mean": -0.715}, "equal_relaxation_times": {"field along a": -4.08, "field along b": 3.13, "field along c": 1.96, "mean": 0.337}}, "PBEsol": {"equal_mean_free_paths": {"field along a": -4.84, "field along b": 0.25, "field along c": 1.42, "mean": -1.06}, "equal_relaxation_times": {"field along a": -4.39, "field along b": 3.46, "field along c": 1.88, "mean": 0.314}}, "LAK": {"equal_mean_free_paths": {"field along a": -4.26, "field along b": 1.04, "field along c": 1.35, "mean": -0.622}, "equal_relaxation_times": {"field along a": -4.06, "field along b": 2.72, "field along c": 1.83, "mean": 0.165}}, "HSE06": {"equal_mean_free_paths": {"field along a": -4.98, "field along b": 1.21, "field along c": 0.918, "mean": -0.951}, "equal_relaxation_times": {"field along a": -4.45, "field along b": 2.54, "field along c": 1.3, "mean": -0.202}}, "r²SCAN with spin–orbit coupling": {"equal_mean_free_paths": {"field along a": -4.1, "field along b": 1.33, "field along c": 1.75, "mean": -0.341}, "equal_relaxation_times": {"field along a": -3.44, "field along b": 4.74, "field along c": 2.47, "mean": 1.25}}}, "its_mean_for_equal_paths": {"sign": "All 5 methods with a value have it negative, though they share that assumption.", "range_across_methods_1e-10_m3_C": 0.719, "as_percent_of_their_mean_size": 97.0, "equal_times_give_the_opposite_sign_in": ["r²SCAN", "PBEsol", "LAK", "r²SCAN with spin–orbit coupling"]}, "from_that_mean": {"HSE06": {"sign": "as of electrons", "Hall_density_1e22_per_cm3": 6.56, "Hall_density_per_atom": 1.18, "Hall_mobility_for_each_nm_of_path_cm2_V_s": 0.583}}, "by_band_in_r²SCAN_for_equal_paths": {"about": "The bands near the Fermi level, upwards in energy, but for those with next to no part. Two that a screw axis sticks together on a face of the zone count as one.", "bands": [{"percent_of_the_conductivity": 3.4, "part_of_the_mean_Hall_coefficient_1e-10_m3_C": 1.11}, {"percent_of_the_conductivity": 87.6, "part_of_the_mean_Hall_coefficient_1e-10_m3_C": 0.663}, {"percent_of_the_conductivity": 9.0, "part_of_the_mean_Hall_coefficient_1e-10_m3_C": -2.49}]}, "magnetoresistance": {"about": "The rise of the resistivity in a field, in % and to no finer than 0.001, for equal paths. It depends only on the field times the path. A mean is over fields and currents along x, y and z. These values have no lab check.", "transverse_mean": {"r²SCAN": {"100 T nm": 2.9, "1000 T nm": 51.0}, "PBEsol": {"100 T nm": 2.8, "1000 T nm": 50.0}, "LAK": {"100 T nm": 3.0, "1000 T nm": 51.0}, "HSE06": {"100 T nm": 3.0, "1000 T nm": 51.0}, "r²SCAN with spin–orbit coupling": {"100 T nm": 3.2, "1000 T nm": 62.0}}, "longitudinal_mean": {"r²SCAN": {"100 T nm": 1.6, "1000 T nm": 22.0}, "PBEsol": {"100 T nm": 1.4, "1000 T nm": 20.0}, "LAK": {"100 T nm": 1.7, "1000 T nm": 24.0}, "HSE06": {"100 T nm": 1.8, "1000 T nm": 25.0}, "r²SCAN with spin–orbit coupling": {"100 T nm": 1.2, "1000 T nm": 17.0}}, "in_r²SCAN_at_100_T_nm": {"field along x": {"current along x": 1.2, "current along y": 1.7, "current along z": 2.4}, "field along y": {"current along x": 3.3, "current along y": 1.4, "current along z": 4.3}, "field along z": {"current along x": 3.0, "current along y": 3.0, "current along z": 2.2}}}, "Fermi_surface": {"r²SCAN": {"rho_lambda_1e-16_ohm_m2": {"along a": 10.2, "along b": 23.2, "along c": 24.0, "mean": 16.4}, "mean_speed_1e5_m_s": 4.63, "ballistic_conductance_1e15_S_m2": {"(001)": 0.374, "(100)": 0.632, "(010)": 0.373, "(110)": 0.612, "(101)": 0.583, "(011)": 0.369, "(111)": 0.568}}, "PBEsol": {"rho_lambda_1e-16_ohm_m2": {"along a": 10.2, "along b": 24.0, "along c": 24.7, "mean": 16.6}, "mean_speed_1e5_m_s": 4.3, "ballistic_conductance_1e15_S_m2": {"(001)": 0.364, "(100)": 0.63, "(010)": 0.365, "(110)": 0.61, "(101)": 0.581, "(011)": 0.36, "(111)": 0.566}}, "LAK": {"rho_lambda_1e-16_ohm_m2": {"along a": 10.1, "along b": 22.2, "along c": 22.8, "mean": 16.0}, "mean_speed_1e5_m_s": 4.77, "ballistic_conductance_1e15_S_m2": {"(001)": 0.391, "(100)": 0.644, "(010)": 0.387, "(110)": 0.623, "(101)": 0.593, "(011)": 0.384, "(111)": 0.579}}, "HSE06": {"rho_lambda_1e-16_ohm_m2": {"along a": 10.4, "along b": 23.1, "along c": 22.7, "mean": 16.3}, "mean_speed_1e5_m_s": 5.76, "ballistic_conductance_1e15_S_m2": {"(001)": 0.389, "(100)": 0.629, "(010)": 0.377, "(110)": 0.608, "(101)": 0.58, "(011)": 0.378, "(111)": 0.566}}, "r²SCAN with spin–orbit coupling": {"rho_lambda_1e-16_ohm_m2": {"along a": 10.6, "along b": 24.2, "along c": 26.5, "mean": 17.3}, "mean_speed_1e5_m_s": 4.38, "ballistic_conductance_1e15_S_m2": {"(001)": 0.344, "(100)": 0.606, "(010)": 0.357, "(110)": 0.586, "(101)": 0.558, "(011)": 0.344, "(111)": 0.544}}}, "at_0_K": {"Hall_coefficient_1e-10_m3_C": {"r²SCAN": {"equal_mean_free_paths": {"field along a": -5.37, "field along b": 1.68, "field along c": 0.945, "mean": -0.915}, "equal_relaxation_times": {"field along a": -4.55, "field along b": 3.13, "field along c": 2.02, "mean": 0.204}}}, "largest_change_of_a_component_with_finer_meshes_and_sheets_in_r²SCAN": {"equal_mean_free_paths": {"1e-10_m3_C": 0.006, "percent_of_the_largest_component": 0.1}, "equal_relaxation_times": {"1e-10_m3_C": 0.011, "percent_of_the_largest_component": 0.2}}}, "copper_calculated_likewise": {"Hall_coefficient_at_295_K_1e-10_m3_C": {"with_the_phonons'_scattering": {"r²SCAN": -0.399, "PBEsol": -0.389, "RPBE": -0.477}, "equal_mean_free_paths": {"r²SCAN": -0.357, "PBEsol": -0.358, "LAK": -0.35, "HSE06": -0.375}, "equal_relaxation_times": {"r²SCAN": -0.452, "PBEsol": -0.453, "LAK": -0.444, "HSE06": -0.472}}, "transverse_magnetoresistance_at_100_T_nm_percent": {"r²SCAN": 0.027, "PBEsol": 0.027, "LAK": 0.027, "HSE06": 0.028}}, "structure_in_r²SCAN": {"conventional_cell": {"lengths_A": [3.7156, 12.5386, 7.7486], "angles_deg": [90.0, 90.0, 90.0]}, "primitive_vectors_A": [[1.8578, -6.2693, 0.0], [1.8578, 6.2693, 0.0], [0.0, 0.0, 7.7486]], "fractional_sites": [["Rh", 0.5364, 0.4636, 0.25], ["Rh", 0.4636, 0.5364, 0.75], ["Rh", 0.6606, 0.3394, 0.5603], ["Rh", 0.3394, 0.6606, 0.0603], ["Rh", 0.6606, 0.3394, 0.9397], ["Rh", 0.3394, 0.6606, 0.4397], ["Te", 0.0, 0.0, 0.0], ["Te", 0.0, 0.0, 0.5], ["Te", 0.7466, 0.2534, 0.25], ["Te", 0.2534, 0.7466, 0.75]]}, "notes_on_the_results": {"doubts": ["In HSE06 the program warned of a possible lower state, with a gap or unpaired spins, though true metals can get that warning too. None was searched for.", "The mean Hall coefficient's sign depends on the scattering: r²SCAN's for equal paths is the opposite of that for equal times, and so may be wrong.", "In r²SCAN its bands' parts of the mean Hall coefficient for equal paths nearly cancel, so unequal scattering could change even its sign.", "In r²SCAN its ρλ differs 2.3-fold between directions, so a polycrystal's Hall coefficient can lie far from this mean."]}, "run_times": ["r²SCAN relaxation of the crystal, with a search for lower electronic states, in our DFT code (10 atoms): 241 s on 32 vCPUs (AMD EPYC).", "r²SCAN Fermi sheets at 295 K, with their orbits in a magnetic field, in our DFT code, in which at least one calculation stopped for want of memory: 156 s on 16 vCPUs (Intel Xeon).", "r²SCAN Fermi sheets at 295 K, with their orbits in a magnetic field, in our DFT code (10 atoms): 109 s on 16 vCPUs (AMD EPYC).", "r²SCAN Fermi sheets at 0 K, with their orbits in a magnetic field, in our DFT code, 2 runs (10 atoms): 62 to 169 s each on 16 vCPUs (Intel Xeon).", "PBEsol Fermi sheets at 295 K, with their orbits in a magnetic field, in our DFT code, in which at least one calculation stopped for want of memory: 112 s on 16 vCPUs (AMD EPYC).", "PBEsol Fermi sheets at 295 K, with their orbits in a magnetic field, in our DFT code (10 atoms): 42 s on 16 vCPUs (AMD EPYC 9R45).", "LAK Fermi sheets at 295 K, with their orbits in a magnetic field, in our DFT code, in which at least one calculation stopped for want of memory: 154 s on 16 vCPUs (Intel Xeon).", "LAK Fermi sheets at 295 K, with their orbits in a magnetic field, in our DFT code (10 atoms): 213 s on 16 vCPUs (Intel Xeon).", "HSE06 Fermi sheets at 295 K, with their orbits in a magnetic field, in our DFT code, in which at least one calculation stopped for want of memory: 173 s on 16 vCPUs (AMD EPYC 9R45).", "HSE06 Fermi sheets at 295 K, with their orbits in a magnetic field, in our DFT code (10 atoms): 103 s on 16 vCPUs (AMD EPYC).", "r²SCAN with spin–orbit coupling Fermi sheets at 295 K, with their orbits in a magnetic field, in our DFT code, in which at least one calculation stopped for want of memory: 549 s on 16 vCPUs (AMD EPYC 9755).", "r²SCAN with spin–orbit coupling Fermi sheets at 295 K, with their orbits in a magnetic field, in our DFT code (10 atoms): 236 s on 16 vCPUs (AMD EPYC).", "r²SCAN Fermi sheets at 295 K, for the sum over their triangles, in our DFT code (10 atoms): 795 s on 16 vCPUs (AMD EPYC).", "PBEsol Fermi sheets at 295 K, for the sum over their triangles, in our DFT code (10 atoms): 298 s on 16 vCPUs (Intel Xeon).", "LAK Fermi sheets at 295 K, for the sum over their triangles, in our DFT code (10 atoms): 173 s on 16 vCPUs (Intel Xeon).", "HSE06 Fermi sheets at 295 K, for the sum over their triangles, in our DFT code (10 atoms): 184 s on 16 vCPUs (AMD EPYC).", "r²SCAN with spin–orbit coupling Fermi sheets at 295 K, for the sum over their triangles, in our DFT code, in which at least one calculation stopped for want of memory: 326 s on 16 vCPUs (Intel Xeon).", "r²SCAN with spin–orbit coupling Fermi sheets at 295 K, for the sum over their triangles, in our DFT code (10 atoms): 126 s on 32 vCPUs (AMD EPYC)."]}